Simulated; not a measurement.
{"formula": "CdZn3Se4", "space_group": "P-43m", "property": "point defect", "of": {"defect": "Li on Zn's site"}, "method": {"name": "HSE06 supercell at one k-point, with the atoms held where r²SCAN left them after a search in PBEsol, and corrected for its size", "program": "VASP 6.6.1, with our DFT code for the band gap and the permittivities, and pydefect 0.10.1 for the correction", "known_error": "Only two deep acceptors' levels were checked, which were 0.06 and 0.13 eV deeper than measured; it binds localised holes less deeply than our study in r²SCAN, by up to 2 eV in the widest gaps."}, "notes": ["Charges from +1 to −1 were calculated, in a supercell of 48 atoms whose images lie 10.0 Å apart. There, at one mean-value k-point, away from Γ, VASP relaxed nine defect structures with PBEsol, and then, with r²SCAN, the best at each charge that the defect held. A relaxation stops, often at its first step in the second functional, once it is predicted to gain under 4 meV more in the first or 8 meV in the second, and that gain is counted. One that runs out of steps may have up to 50 meV left. The size correction (after Kumagai and Oba) uses a static permittivity of 9.7.", "Only the nearest neighbours are listed, so longer bonds may be left out.", "A shallow level's depth isn't the hybrid's own, since the model takes its mass and permittivity from the study in r²SCAN.", "The remaining notes are on the crystal's structure and ground state.", "The gap in r²SCAN is typically 20 to 30% too narrow, by our tests."], "caution": "The crystal's structure or ground state is in some doubt; see the notes after the results.", "structure": {"cell": {"a": 5.783}, "sites": [["Cd", "1a", 0, 0, 0], ["Zn", "3c", 0, 0.5, 0.5], ["Se", "4e", 0.2615, 0.2615, 0.2615]], "relaxed_in": "r²SCAN", "starting_structure": "a calculated one from the Materials Project"}, "values": {"host_band_gap_eV": 2.1, "stable_charges": [0, -1], "further_charges_may_be_stable": true, "transition_levels": [{"charges": "0/-1", "above_valence_band_eV": 0.11, "below_conduction_band_eV": 1.99, "kind": "shallow acceptor"}]}, "ground_state": {"method": "r²SCAN", "program": "our DFT code", "energy_above_hull_meV_per_atom": 14, "magnetic_order": "none"}, "notes_on_the_results": {"notes": ["VASP then ran HSE06 on three of the defect's structures and on the perfect cell, with the atoms held. Those are the states that were stable in r²SCAN or might become so, and the hybrid hasn't tested any other charge. The valence-band top is the perfect cell's highest level, moved by r²SCAN's step from its k-point to the true top, and the gap of 2.1 eV is HSE06's by our DFT code.", "As the Fermi level rises through the gap, the defect's charge goes from 0 to −1. (0/−1) is shallow: no deeper state of its hole was found, and a hydrogen-like model with a calculated band mass of 0.79 free-electron masses binds it by roughly 0.11 eV. No positive state was found to be stable in the gap (but no starting structure put a second hole into the first one's distortion).", "Counting from the valence-band top, the study from r²SCAN's energies, in the same gap, has (0/−1) at 0.15 eV. That study's energy at a charge of 0 isn't plain r²SCAN's, whose self-interaction tends to spread a carrier. The trapped hole's energy is taken from its orbital, as calculated in the same structure without that carrier.", "At a charge of −1, it has 4 Se at 2.51 Å, where Zn had 4 Se at 2.47 Å.", "These further numbers aren't settled. Another state at a charge of 0 isn't counted, since a carrier has a wide orbital, which in so small a cell gains too much by exchange with itself. If it is counted, then by HSE06's own states, at 0 and −1, (0/−1) lies 0.05 eV inside the valence band. The energy of so spread a hole depends on the cell. At its one k-point, the perfect crystal's highest filled level lies 0.45 eV below the valence-band top, and the hole gains up to 0.11 eV by exchange with itself.", "The remaining notes are on the crystal's structure and ground state.", "Learned potentials relaxed some other structures of this formula and put them higher, and DFT didn't calculate them, so one may still be lower."]}, "run_times": {"this_property": ["Our DFT code, r²SCAN single point (8 atoms, 54 k-points): 6 s on 4 vCPUs (Intel Xeon).", "Our DFT code, HSE06 single point (8 atoms, 54 k-points): 16 s on 16 vCPUs (Intel Xeon).", "Our DFT code, r²SCAN single point with band energies (8 atoms, 5×5×5 k-mesh, bands at 4 k-points): 6 s on 4 vCPUs (Intel Xeon).", "Our DFT code, r²SCAN DFPT Γ-point phonons, permittivity and Born charges with their ground state (8 atoms, 5×5×5 k-mesh, 7×7×7 k-mesh for the density and further k-points of its own for the field's response): 54 s on 16 vCPUs (Intel Xeon).", "pydefect, finite-size charge corrections, 12 runs: 2 to 4 s each on 4 vCPUs (AMD EPYC), summing to 38 s.", "Its runs, timed or not, include those on the perfect crystal, and the semilocal search for the defect's structures."]}}